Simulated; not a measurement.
{"formula": "Y3AlSi2", "space_group": "Pnma", "property": "relaxed structure and formation energy", "method": {"name": "r²SCAN", "program": "dft", "known_error": "On alloys and other crystals with few anions or none in our tests, it missed measured formation enthalpies by 0.05 eV per atom and volumes by 1.5% on average. Its competing phases and elements may have used any of our builds. Put on one zero, their energies agreed within 0.13 meV per atom in nine of ten, but about one magnetic run in fifty ended in another state."}, "notes": ["A learned potential took the relaxation's first steps, and DFT finished it. No distortion of lower symmetry was looked for, except any that an order of spins or orbitals brings, so the crystal may be unstable against one.", "The hull is built from a list of measured and predicted phases of these elements, in the same method. Most of those were relaxed by a learned potential and then loosely by DFT, which in a few left the potential's cell as it was.", "In our tests the cohesive energies of 22 transition metals missed by 0.4 eV per atom on average, and a compound carries its elements' errors in proportion.", "The states at the Fermi level are averaged over about 0.1 eV.", "A label such as Y1 counts that element's sites, in the structure's order.", "The formation energy is relative to hcp Y (ferromagnetic in r²SCAN, unlike the real metal; the moments lower that metal by about 40 meV per Y atom), fcc Al and diamond Si.", "Our list of phases has no other structure of this formula, so none was compared."], "caution": "Some of these results are doubtful; see the notes after them.", "structure": {"cell": {"a": 11.509, "b": 4.141, "c": 11.607}, "sites": [["Y", "4c", 0.0574, 0.25, 0.1181], ["Y", "4c", 0.1971, 0.25, 0.8006], ["Y", "4c", 0.376, 0.25, 0.062], ["Al", "4c", 0.1348, 0.25, 0.3675], ["Si", "4c", 0.3107, 0.25, 0.4937], ["Si", "4c", 0.4744, 0.25, 0.8167]], "relaxed_in": "r²SCAN", "before_relaxation": {"source": "a calculated one from the Alexandria database", "space_group": "Pnma", "cell": {"a": 11.504, "b": 4.151, "c": 11.572}, "sites": [["Y", "4c", 0.0567, 0.25, 0.1187], ["Y", "4c", 0.1984, 0.25, 0.8004], ["Y", "4c", 0.3745, 0.25, 0.0632], ["Al", "4c", 0.1342, 0.25, 0.3684], ["Si", "4c", 0.3122, 0.25, 0.4948], ["Si", "4c", 0.4762, 0.25, 0.816]]}}, "values": {"formation_energy_eV_per_atom": -0.729, "energy_above_hull_meV_per_atom": 64, "cohesive_energy_eV_per_atom": 4.94, "band_gap_eV": 0.0, "states_at_fermi_level_per_eV_per_atom": 0.44, "unenhanced_sommerfeld_coefficient_mJ_per_K2_per_mol_of_atoms": 1.04, "density_g_per_cm3": 4.2, "volume_Å3_per_atom": 23.05, "magnetic_order": "ferromagnetic", "kind_of_order_is_decided_in_this_method": false, "net_moment_μB_per_formula_unit": 0.47, "dimensions_of_bonding": 3, "is_polar": false, "nearest_neighbours_Å": {"Al–Si": 2.49, "Y–Si": 2.9}, "neighbours": {"Y1": "5 Si (2 at 2.94 and 3 at 3.12 Å), 1 Al at 3.03 Å and 5 Y (2 at 3.68, 2 at 3.71 and 1 at 3.72 Å)", "Y2": "4 Si (1 at 2.90, 2 at 3.05 and 1 at 3.20 Å), 2 Al at 2.94 Å and 5 Y (2 at 3.56, 1 at 3.67 and 2 at 3.71 Å) [1 more Si at 3.80 Å]", "Y3": "5 Si (2 at 3.04, 1 at 3.06 and 2 at 3.09 Å), 3 Al (2 at 3.07 and 1 at 3.09 Å) and 6 Y at 3.56 to 3.81 Å", "Al": "3 Si (2 at 2.49 and 1 at 2.50 Å) and 6 Y at 2.94 to 3.09 Å", "Si1": "1 Al at 2.50 Å and 7 Y at 2.94 to 3.12 Å", "Si2": "2 Al at 2.49 Å (112° apart) and 7 Y at 2.90 to 3.20 Å"}, "lowest_mixture_of_other_formulas": [{"formula": "Y2AlSi", "space_group": "Amm2", "share_of_atoms": 0.667, "formation_energy_eV_per_atom": -0.738, "structure_is_by_analogy": true}, {"formula": "YSi", "space_group": "Cmcm", "share_of_atoms": 0.333, "formation_energy_eV_per_atom": -0.9, "structure_is_from": "the Materials Project"}], "energy_above_that_mixture_meV_per_atom": 64}, "notes_on_the_results": {"notes": ["The magnetic order is undecided, since a rougher run with opposed spins, which are slight within the atomic spheres, ended near or below parallel spins and wasn't followed up. DFT often gives a metal weak moments that the real one lacks, so this one's may not be real."]}, "run_times": {"relaxation_and_ground_state": ["The learned potential PET-MAD, first guess at the structure, which DFT may not use (24 atoms): 11 s on 4 vCPUs (AMD EPYC).", "r²SCAN single point (24 atoms, 20 k-points, spin-polarised): 78 s on 4 vCPUs (Intel Xeon).", "r²SCAN single point, 11 runs: from 6 s (24 atoms, 81 k-points, light settings) to 3.0 min (48 atoms, 36 k-points, spin-polarised, light settings) on 16 vCPUs, summing to 10 min.", "r²SCAN relaxation, 2 runs (24 atoms, 84 k-points): 31 s (5 steps) and 87 s (spin-polarised, 6 steps) on 16 vCPUs (Intel Xeon).", "r²SCAN single point with band energies (24 atoms, 162 k-points, bands at 94 k-points, spin-polarised): 1.8 min on 16 vCPUs (Intel Xeon).", "Together these used 3.8 vCPU-hours."]}}